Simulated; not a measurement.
{"formula": "Mg3Ga11", "space_group": "Immm", "property": "plasma frequency and Fermi velocity", "method": {"name": "r²SCAN", "program": "The DFT code and BoltzTraP2 26.3.1", "known_error": "In our tests on 28 metals, its plasma frequencies missed the measured ones by 13% in the median and were mostly too high, most of all in the magnets Fe and FeSn, at 1.7 and 2.6 times the measured."}, "notes": ["BoltzTraP2 interpolated the bands from 6633 irreducible k-points. The sums over the Fermi surface are at 300 K, without spin–orbit coupling. The plasma frequency is Drude's, unscreened. All electrons are taken to have one mean free path λ, which isn't calculated. Correlations that make electrons heavier are left out."], "caution": "The crystal's structure or ground state is in some doubt; see the notes after the results.", "values": {"plasma_frequency_eV": 6.58, "rms_fermi_velocity_1e5_m_per_s": 9.92, "resistivity_times_mean_free_path_1e-16_ohm_m2": 12.1, "lowest_plasma_frequency_eV": 5.62, "highest_plasma_frequency_eV": 7.39, "resistivity_times_mean_free_path_along_best_axis_1e-16_ohm_m2": 9.83, "resistivity_times_mean_free_path_along_worst_axis_1e-16_ohm_m2": 14.9}, "structure": {"cell": {"a": 4.031, "b": 10.782, "c": 11.869}, "sites": [["Mg", "2a", 0, 0, 0], ["Mg", "4i", 0, 0, 0.3062], ["Ga", "2d", 0.5, 0, 0.5], ["Ga", "4h", 0, 0.1886, 0.5], ["Ga", "8l", 0, 0.2812, 0.15], ["Ga", "8l", 0, 0.3816, 0.3497]], "relaxed_in": "r²SCAN", "starting_structure": "a calculated one from the Alexandria database"}, "ground_state": {"method": "r²SCAN", "program": "dft", "energy_above_hull_meV_per_atom": 87, "magnetic_order": "none"}, "notes_on_the_results": {"notes": ["The plasma frequency is 7.39 eV along a, 6.61 along b and 5.62 along c, with a root mean square of 6.58. On their own k-mesh, these sums have 0.31 states per eV and atom at the Fermi level.", "The resistivity times λ is 9.83 × 10⁻¹⁶ Ω m² along a, 12.5 along b and 14.9 along c, with a harmonic mean of 12.1.", "The remaining notes are on the crystal's structure and ground state.", "The crystal's relaxation moved far from the starting structure."]}, "run_times": {"this_property": ["r²SCAN single point with band energies, 15 runs (14 atoms, 180 k-points): from 9 s (bands at 60 k-points) to 80 s (bands at 1,658 k-points) on 16 vCPUs (AMD EPYC), summing to 11 min.", "BoltzTraP2, band interpolation and Boltzmann transport, 5 runs (14 atoms, 9 bands): from 5 s (60 irreducible k-points) to 52 s (2,494 irreducible k-points) on 4 vCPUs (AMD EPYC), summing to 1.7 min.", "BoltzTraP2, band interpolation and Boltzmann transport (14 atoms, 9 bands, 6,633 irreducible k-points): 2.5 min on 32 vCPUs (AMD EPYC).", "Together these used 4.4 vCPU-hours."]}}